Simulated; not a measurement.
{"formula": "SrPdCuZn2", "space_group": "Imm2", "property": "orbital make-up of the electronic states", "method": {"name": "r²SCAN, with Löwdin's projections of the states", "program": "our DFT code", "known_error": "In our tests on 61 crystals, our DFT code and VASP agreed within 0.05 eV on a centre and 1 point on a share nine times in ten, but another choice of orbitals often changes a share by 10 to 60% of itself, and typically moves a centre by 0.1 eV, or by 0.3 for an early metal's d and 0.7 for a metal's p."}, "notes": ["Our DFT code projects the states on free atoms' orbitals, made orthogonal by Löwdin's method, and our own script averages over energy, so counts and shares are approximate.", "A shell's centre is the mean energy of the middle 80% of its filled states, over all its element's atoms, and its marks are the means around their 10% and 90% points. Its count includes its share of the bonds, so a formally empty shell has one too.", "In our tests against measurement (in arXiv:1505.05245 and arXiv:2007.11150), r²SCAN put the d states of Zn and Cd 1.6 to 3.2 eV too high.", "Energies are from the Fermi level, and states are counted down to −12 eV, or −17 for Zn 3d. A shell may have gaps between its marks, so its centre is a mean and needn't be a level. Weight in a distant band can pull a mark far out, and the centre too.", "Densities of states are of both spins, and are converged to about 5%, except beside narrow peaks and in dips. Those at the Fermi level are averaged over about 0.1 eV, so beside a steep edge they take in its tail.", "The empty d shell of Sr is projected on for the shares, and not for the counts.", "The d shell of Sr is wide enough to take in part of the neighbours' states, so its weight at the Fermi level can be too high."], "caution": "Some of these results are doubtful; see the notes after them.", "structure": {"cell": {"a": 4.232, "b": 4.336, "c": 10.506}, "sites": [["Sr", "2a", 0, 0, 0], ["Pd", "2a", 0, 0, 0.3882], ["Cu", "2b", 0, 0.5, 0.2529], ["Zn", "2a", 0, 0, 0.6284], ["Zn", "2b", 0, 0.5, 0.7554]], "relaxed_in": "r²SCAN", "starting_structure": "a calculated one from the Alexandria database"}, "values": {"filled_shells": {"Pd 4d": {"electrons_per_atom": 9.7, "centre_eV": -3.03, "lower_mark_eV": -4.1, "upper_mark_eV": -1.9}, "Cu 3d": {"electrons_per_atom": 9.8, "centre_eV": -2.77, "lower_mark_eV": -3.6, "upper_mark_eV": -1.9}, "Zn 3d": {"electrons_per_atom": 10.0, "centre_eV": -7.46, "lower_mark_eV": -7.8, "upper_mark_eV": -7.1}}, "states_at_the_fermi_level_per_eV_per_atom": 0.44, "mean_states_per_eV_per_atom_in_ranges_from_the_fermi_level": {"−1.5 to 0 eV": 0.38, "−0.3 to 0 eV": 0.41, "0 to 0.3 eV": 0.43, "0 to 1.5 eV": 0.46}, "shares_at_the_fermi_level_percent": {"Sr 4d": 26, "Pd 4d": 7, "Cu 3d": 4, "Zn 3d": 1, "the rest": 62}, "states_at_the_fermi_level_per_eV_per_atom_of_its_element": {"Sr 4d": 0.57, "Pd 4d": 0.16, "Cu 3d": 0.093, "Zn 3d": 0.008}}, "ground_state": {"method": "r²SCAN", "program": "our DFT code", "energy_above_hull_meV_per_atom": 97, "magnetic_order": "none"}, "notes_on_the_results": {"notes": ["Within 1.5 eV of the Fermi level the density of states, per eV and atom and averaged over about 0.1 eV, is highest (0.53) at +1.05 eV. Within 1.5 eV of the Fermi level it is lowest (0.28) at −0.40 eV.", "The rest of the states lies in shells that aren't named, such as most elements' outer s, or in no orbital, as between the atoms. At the Fermi level it is so large that the named shells are a poor description. Most metals' empty p shells aren't projected on, so their neighbours' counts and shares take in part of that weight."]}, "run_times": {"this_property": ["Our DFT code, r²SCAN single point with density of states, 2 runs (5 atoms, 9×9×9 k-mesh, 17×17×17 k-mesh for the density of states): 18 to 19 s each on 16 vCPUs (AMD EPYC).", "Of these, the runs added for the analysis of the shells (methods run: r²SCAN) used 4.8 vCPU-minutes.", "Of these, the runs added for the analysis of the Fermi level (methods run: r²SCAN) used 5.1 vCPU-minutes.", "A calculation may also rest on runs that weren't added for it."]}}